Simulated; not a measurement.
{"formula": "La5CuGa4", "space_group": "P4/mmm", "property": "optical response and colour of a metal", "method": {"name": "r²SCAN", "program": "dft", "known_error": "In our tests on 21 metals, its reflectance near 633 nm missed the measured one by 4 percentage points in the median, but by 19 to 28 in copper, TiN and AuAl₂, and in an earlier test by 38 in VN."}, "notes": ["The spectrum is that of independent particles, without local fields or spin–orbit coupling. The free electrons' damping isn't calculated, but taken as 0.1 eV. The transitions between bands are smeared by 0.1 eV, and their lifetimes, which would smooth peaks and dips, are left out.", "A reflectance is a flat surface's at normal incidence, and the colour is that of its mirror reflection in daylight. They and ε are means over polarisations. The film is free-standing and has that mean ε, and the sunlight is AM1.5G. The sphere is far smaller than the wavelength, and a value for a range is a mean over photon energy. The dip is the lowest clear local minimum from 390 to 750 nm, and its place is only rough.", "r²SCAN misplaces the f levels of La, so the transitions from or to them are unreliable.", "The lowest plasmon is taken as the first energy at which ε₁ rises through zero with an ε₂ under 2, or under 5 if that zero is sharp. The strongest peak of energy loss can lie far higher. Over 8 eV ε₁ often grazes zero, so the plasmon can be many eV wide, and another zero could have counted. Its energy hasn't been tested against measurement."], "structure": {"cell": {"a": 3.701, "c": 19.216}, "sites": [["La", "1a", 0, 0, 0], ["La", "2g", 0, 0, 0.2028], ["La", "2g", 0, 0, 0.4038], ["Cu", "1d", 0.5, 0.5, 0.5], ["Ga", "2h", 0.5, 0.5, 0.1011], ["Ga", "2h", 0.5, 0.5, 0.306]], "relaxed_in": "r²SCAN", "starting_structure": "a calculated one from the Alexandria database"}, "values": {"unscreened_plasma_energy_of_free_electrons_eV": 3.21, "least_unscreened_plasma_energy_over_polarisations_eV": 2.75, "polarisation_of_plasmon_and_onset": "across c", "lowest_plasmon_eV": 11.65, "interband_onset_eV": null, "reflectance_percent": {"450 nm": 60, "550 nm": 64, "633 nm": 61, "650 nm": 61}, "permittivity_at_633_nm": {"ε1": -5.1, "ε2": 24}, "dip_in_reflectance": {"wavelength_nm": 610, "reflectance_percent": 61}, "interband_ε2": {"0.5 eV": 39, "0.75 eV": 40, "1 eV": 44, "1.25 eV": 42, "1.5 eV": 33, "2 eV": 24, "3 eV": 9.5, "5 eV": 7.0}, "plasmonic_quality_−ε1/ε2_at_633_nm": 0.21, "colour_CIELAB": {"L*": 83, "a*": -3, "b*": 2, "C*": 4}, "sunlight_absorbed_by_an_opaque_piece_percent": 38, "daylight_through_a_10_nm_film_percent": 19, "width_of_hyperbolic_range_eV": 0.0, "absorption_of_a_small_sphere_in_water_um2_per_um3": {"400 to 700 nm": 17, "700 to 1350 nm": 4.0}, "mean_interband_ε2_from_800_to_2500_nm": 40}, "ground_state": {"method": "r²SCAN", "program": "dft", "energy_above_hull_meV_per_atom": 79, "magnetic_order": "none"}, "notes_on_the_results": {"notes": ["The free electrons' plasma energy is 3.21 eV (3.4 across c and 2.8 along c). The plasmon is given for light polarised across c, where the crystal conducts best. That polarisation's ε₁ first rises through zero at 0.56 eV, but with an ε₂ of 32 that is too damped to count as a plasmon. The lowest zero that is sharp, or has little loss, is the plasmon at 11.65 eV.", "Up to 8 eV, the mean ε₂ of the transitions between bands has a local peak of 7.1 at 5.1 eV. For light polarised across c, the ε₂ of the transitions between bands is already over 1 at 0.3 eV, the lowest energy that is looked at, so no onset is given. A clear window, in which it stays under 1 just above the plasmon, is looked for only where the plasmon lies under 5 eV.", "At 633 nm, depending on the polarisation, it reflects 62% across c and 57% along c, a contrast of 5 points.", "Between 0.5 and 5 eV, a small sphere of it in water absorbs with its most prominent peak at 4.44 eV, where its cross-section for each volume is 81 μm² per μm³ and ε is −1.4 + 4.8i for the polarisation that absorbs most. The sphere's plasmon needs ε₁ near −3.5 and a small ε₂.", "From 0.90 eV to 1.33 eV, ε₁ is negative for one polarisation and positive for another, and that is the widest of several such stretches. But to count as hyperbolic it has to be larger in size than ε₂ in both, and no such range is 0.05 eV wide. Within that stretch it comes nearest at 1.22 eV, where ε is 7.2 + 46i across c and −5.5 + 37i along c."]}, "run_times": {"this_property": ["r²SCAN single point with independent-particle optics (10 atoms, 288 k-points, 200 bands, k·p interpolation between the k-points): 3.9 min on 4 vCPUs (AMD EPYC)."]}}